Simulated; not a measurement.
{"formula": "Hf4C2O", "space_group": "C2/m", "property": "electric field gradients and quadrupole couplings", "method": {"name": "r²SCAN", "program": "dft", "known_error": "In our tests on 74 crystals, 83 quadrupole couplings of various elements lay typically 10% from the measured ones, and within 25% four times in five, though small ones can be far off."}, "notes": ["The gradients are for atoms at rest. Vzz is the tensor's principal value of largest size. A coupling is the size of eQVzz/h, for the isotope's tabulated quadrupole moment Q (Stone, IAEA, INDC(NDS)-0833, 2021). A site's number counts its element's sites in the structure's order.", "Spin–orbit coupling is left out, which can move the gradients at and beside Hf. In our tests it moved some heavy elements' by next to nothing, and Bi's in Bi₂Se₃ by over half."], "caution": "Some of these results are doubtful; see the notes after them.", "values": {"sites": {"Hf1": {"Vzz_1e21_V_per_m2": 7.34, "asymmetry": 0.82, "isotope": "177Hf", "quadrupole_coupling_size_MHz": 599, "highest_NQR_line_MHz": 119}, "Hf2": {"Vzz_1e21_V_per_m2": -10.1, "asymmetry": 0.98, "isotope": "177Hf", "quadrupole_coupling_size_MHz": 819, "highest_NQR_line_MHz": 157}, "C": {"Vzz_1e21_V_per_m2": 0.17, "asymmetry": 0.45}, "O": {"Vzz_1e21_V_per_m2": -2.3, "asymmetry": 0.88, "Vzz_axis": "at 39° to its shortest bond (to Hf)", "isotope": "17O", "quadrupole_coupling_size_MHz": 1.42, "highest_NQR_line_MHz": 0.384}}}, "structure": {"cell": {"a": 12.072, "b": 3.23, "c": 5.612, "beta": 117.38}, "sites": [["Hf", "4i", 0.1303, 0, 0.8033], ["Hf", "4i", 0.3681, 0, 0.7047], ["C", "4i", 0.2568, 0, 0.2577], ["O", "2a", 0, 0, 0]], "relaxed_in": "r²SCAN", "starting_structure": "a calculated one from the Alexandria database"}, "ground_state": {"method": "r²SCAN", "program": "dft", "energy_above_hull_meV_per_atom": 77, "magnetic_order": "none"}, "notes_on_the_results": {"notes": ["By Löwdin's projections, O's p orbital along the axis of Vzz holds 1.66 electrons, and the two across it 1.63 each on average. These counts move charge from anions to cations, so they compare only between sites with like neighbours, and to about 0.03 electron. In our tests an imbalance of under 0.2 electron followed the gradient poorly.", "At Hf1, Hf2 and C, a coarser mesh of k-points may change the gradient by up to a quarter, or by 0.04 × 10²¹ V/m² where it is small.", "Where the asymmetry is near 1, Vzz's sign and axis say little."]}, "run_times": {"this_property": ["r²SCAN single point with electric field gradients, 2 runs (7 atoms): 20 s (1,920 k-points) and 35 s (4,096 k-points) on 16 vCPUs (AMD EPYC).", "r²SCAN single point (7 atoms, 1,024 k-points): 18 s on 16 vCPUs (AMD EPYC).", "Together these used 19 vCPU-minutes."]}}